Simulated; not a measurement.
{"formula": "VWCr3", "space_group": "Cmcm", "property": "orbital make-up of the electronic states", "method": {"name": "r²SCAN, with Löwdin's projections of the states", "program": "our DFT code", "known_error": "In our tests on 61 crystals, our DFT code and VASP agreed within 0.05 eV on a centre and 1 point on a share nine times in ten, but another choice of orbitals often changes a share by 10 to 60% of itself, and typically moves a centre by 0.1 eV, or by 0.3 for an early metal's d and 0.7 for a metal's p."}, "notes": ["Our DFT code projects the states on free atoms' orbitals, made orthogonal by Löwdin's method, and our own script averages over energy, so counts and shares are approximate.", "A shell's centre is the mean energy of the middle 80% of its filled states, over all its element's atoms, and its marks are the means around their 10% and 90% points. Its count includes its share of the bonds, so a formally empty shell has one too.", "Energies are from the Fermi level, and states are counted down to −17 eV. A shell may have gaps between its marks, so its centre is a mean and needn't be a level. Weight in a distant band can pull a mark far out, and the centre too.", "Densities of states are of both spins, and are converged to about 5%, except beside narrow peaks and in dips. Those at the Fermi level are averaged over about 0.1 eV, so beside a steep edge they take in its tail.", "The rest of the states lies in shells that aren't named, such as most elements' outer s, or in no orbital, as between the atoms. Most metals' empty p shells aren't projected on, so their neighbours' counts and shares take in part of that weight.", "These states are calculated without spin–orbit coupling, which would split W 5d.", "The remaining notes are on the crystal's structure and ground state.", "r²SCAN puts the magnetic metals Cr, Fe and Co too low in energy beside many of their compounds, so one that has been made can seem unstable, most of all where that element is among its competing phases.", "r²SCAN can give a metal moments that are too large, or that the real one lacks, and can choose the wrong order."], "values": {"filled_shells": {"V 3d": {"electrons_per_atom": 3.8, "centre_eV": -1.78, "lower_mark_eV": -3.8, "upper_mark_eV": -0.5}, "W 5d": {"electrons_per_atom": 5.0, "centre_eV": -2.67, "lower_mark_eV": -4.2, "upper_mark_eV": -0.9}, "Cr 3d": {"electrons_per_atom": 5.1, "centre_eV": -2.01, "lower_mark_eV": -3.8, "upper_mark_eV": -0.7}}, "states_at_the_fermi_level_per_eV_per_atom": 0.39, "mean_states_per_eV_per_atom_in_ranges_from_the_fermi_level": {"−1.5 to 0 eV": 1.29, "−0.3 to 0 eV": 0.49, "0 to 0.3 eV": 0.39, "0 to 1.5 eV": 0.68}, "shares_at_the_fermi_level_percent": {"Cr 3d": 40, "V 3d": 23, "W 5d": 15, "the rest": 21}, "states_at_the_fermi_level_per_eV_per_atom_of_its_element": {"V 3d": 0.45, "W 5d": 0.29, "Cr 3d": 0.26}}, "structure": {"cell": {"a": 4.196, "b": 14.929, "c": 4.196}, "sites": [["V", "4c", 0, 0.1503, 0.25], ["W", "4c", 0, 0.3488, 0.25], ["Cr", "4c", 0, 0.5486, 0.25], ["Cr", "4c", 0, 0.7502, 0.25], ["Cr", "4c", 0, 0.9519, 0.25]], "relaxed_in": "r²SCAN", "starting_structure": "a calculated one from the Alexandria database"}, "ground_state": {"method": "r²SCAN", "program": "our DFT code", "energy_above_hull_meV_per_atom": 101, "magnetic_order": "antiferromagnetic"}, "notes_on_the_results": {"notes": ["Within 1.5 eV of the Fermi level the density of states, per eV and atom and averaged over about 0.1 eV, is highest (2.20) at the upper end of that range. Within 1.5 eV of the Fermi level it is lowest (0.24) at +0.60 eV."]}, "run_times": {"this_property": ["Our DFT code, r²SCAN single point with density of states (20 atoms, 243 k-points, 1,280-point k-mesh for the density of states, spin-polarised): 3.2 min on 16 vCPUs (Intel Xeon)."]}}